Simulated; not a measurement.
{"formula": "V2PdPt", "space_group": "Cmmm", "property": "magnetic ground state among collinear orders", "method": {"name": "r²SCAN", "program": "dft", "known_error": "On metals of V to Ni other than oxides and halides in our tests, it told rightly whether a magnet has a net moment or is an antiferromagnet in 82 of 96, made strong magnets' net moments 14% too large on average, and gave moments to 13 of 22 that have no magnetic order. Its competing phases and elements may have used any of our builds. Put on one zero, their energies agreed within 0.13 meV per atom in nine of ten, but about one magnetic run in fifty ended in another state."}, "notes": ["The moments are spins alone, and a site's is that within a sphere whose radius is about 0.4 of its atom's shortest bond.", "The values with spin–orbit coupling rest on a further run, with no atom moved and the spins started along c. All the others leave it out.", "Plain r²SCAN's moments in the antiferromagnetic metals that we tested were about right where the measured ones are large, but 1 to 2 μB too high where those are about 2 μB or less. Plain r²SCAN also gives moments, small or large, to many metals that have no magnetic order."], "caution": "Some of these results are doubtful; see the notes after them.", "values": {"magnetic_order": "antiferromagnetic", "kind_of_order_is_decided_in_this_method": true, "net_moment_μB_per_formula_unit": 0.0, "site_moments_μB": {"V": [1.22, -1.22]}, "with_spin_orbit": {"sizes_of_spin_moments_μB": {"V": 1.2}}, "without_it_on_the_same_k_points": {"sizes_of_spin_moments_μB": {"V": 1.22}}, "list_of_orders": [{"order": "the ground state's order (spins opposed in all of the V–V pairs at 2.68 Å and none at 3.89 Å)", "energy_meV_per_magnetic_atom": -46}, {"order": "spins opposed in all of the V–V pairs at 2.68 Å and half at 3.89 Å", "energy_meV_per_magnetic_atom": -35}, {"order": "spins opposed in half of the V–V pairs at 2.68 Å and all at 3.89 Å", "energy_meV_per_magnetic_atom": -32}, {"order": "spins opposed in all of the V–V pairs at 2.68 Å and all at 3.89 Å (0.8 μB on V)", "energy_meV_per_magnetic_atom": -30}, {"order": "no moments", "energy_meV_per_magnetic_atom": 0}]}, "structure": {"cell": {"a": 5.425, "b": 7.725, "c": 2.713}, "sites": [["V", "4e", 0.25, 0.25, 0], ["Pd", "2c", 0.5, 0, 0.5], ["Pt", "2d", 0, 0, 0.5]], "relaxed_in": "r²SCAN", "starting_structure": "a calculated one from the Alexandria database"}, "ground_state": {"method": "r²SCAN", "program": "dft", "energy_above_hull_meV_per_atom": 60}, "notes_on_the_results": {"notes": ["By their coarse meshes of k-points, the list's energies can be several meV off.", "Spins are opposed in all of the V–V pairs at 2.71 Å and in none at 3.84 Å.", "This is the lowest state found from 11 collinear starts. The list's distances and energies, per V, are from rougher runs with fewer k-points, on the structure relaxed from parallel spins. With the two compared states relaxed and with the full k-points, this state lies 57 meV per V below the state without moments. The list leaves out further states, from −22 up."]}}